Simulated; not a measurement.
{"formula": "C20H20F6O4PS8", "space_group": "P-1", "property": "electric field gradients and quadrupole couplings", "method": {"name": "r²SCAN+rVV10", "program": "dft", "known_error": "In our tests on 74 crystals, 83 quadrupole couplings of various elements lay typically 10% from the measured ones, and within 25% four times in five, though small ones can be far off."}, "notes": ["The gradients are for atoms at rest. Vzz is the tensor's principal value of largest size. A coupling is the size of eQVzz/h, for the isotope's tabulated quadrupole moment Q (Stone, IAEA, INDC(NDS)-0833, 2021). A site's number counts its element's sites in the structure's order.", "Our tests had no ²H. Where water or a CH₃, NH₃ or NH₄ group turns, a measured coupling is an average, and can be far smaller."], "caution": "Some of these results are doubtful; see the notes after them.", "values": {"sites": {"C1": {"Vzz_1e21_V_per_m2": 1.3, "asymmetry": 0.26}, "C2": {"Vzz_1e21_V_per_m2": -2.04, "asymmetry": 0.6}, "C3": {"Vzz_1e21_V_per_m2": 4.72, "asymmetry": 0.18}, "C4": {"Vzz_1e21_V_per_m2": 1.92, "asymmetry": 0.03}, "C5": {"Vzz_1e21_V_per_m2": 2.1, "asymmetry": 0.42}, "C6": {"Vzz_1e21_V_per_m2": -2.05, "asymmetry": 0.58}, "C7": {"Vzz_1e21_V_per_m2": 2.39, "asymmetry": 0.35}, "C8": {"Vzz_1e21_V_per_m2": 1.36, "asymmetry": 0.07}, "C9": {"Vzz_1e21_V_per_m2": 2.29, "asymmetry": 0.47}, "C10": {"Vzz_1e21_V_per_m2": 4.98, "asymmetry": 0.22}, "H1": {"Vzz_1e21_V_per_m2": 2.73, "asymmetry": 0.03, "isotope": "2H", "quadrupole_coupling_size_MHz": 0.189, "highest_NQR_line_MHz": 0.143}, "H2": {"Vzz_1e21_V_per_m2": 2.65, "asymmetry": 0.07, "isotope": "2H", "quadrupole_coupling_size_MHz": 0.183, "highest_NQR_line_MHz": 0.141}, "H3": {"Vzz_1e21_V_per_m2": 2.8, "asymmetry": 0.04, "isotope": "2H", "quadrupole_coupling_size_MHz": 0.193, "highest_NQR_line_MHz": 0.147}, "H4": {"Vzz_1e21_V_per_m2": 2.72, "asymmetry": 0.03, "isotope": "2H", "quadrupole_coupling_size_MHz": 0.188, "highest_NQR_line_MHz": 0.143}, "H5": {"Vzz_1e21_V_per_m2": 2.69, "asymmetry": 0.04, "isotope": "2H", "quadrupole_coupling_size_MHz": 0.186, "highest_NQR_line_MHz": 0.141}, "H6": {"Vzz_1e21_V_per_m2": 2.8, "asymmetry": 0.05, "isotope": "2H", "quadrupole_coupling_size_MHz": 0.194, "highest_NQR_line_MHz": 0.148}, "H7": {"Vzz_1e21_V_per_m2": 2.78, "asymmetry": 0.06, "isotope": "2H", "quadrupole_coupling_size_MHz": 0.192, "highest_NQR_line_MHz": 0.147}, "H8": {"Vzz_1e21_V_per_m2": 2.66, "asymmetry": 0.08, "isotope": "2H", "quadrupole_coupling_size_MHz": 0.184, "highest_NQR_line_MHz": 0.141}, "H9": {"Vzz_1e21_V_per_m2": 2.77, "asymmetry": 0.09, "isotope": "2H", "quadrupole_coupling_size_MHz": 0.191, "highest_NQR_line_MHz": 0.148}, "H10": {"Vzz_1e21_V_per_m2": 2.69, "asymmetry": 0.04, "isotope": "2H", "quadrupole_coupling_size_MHz": 0.186, "highest_NQR_line_MHz": 0.141}, "P": {"Vzz_1e21_V_per_m2": 0.42, "asymmetry": 0.56}, "O1": {"Vzz_1e21_V_per_m2": 17.3, "asymmetry": 0.88, "Vzz_axis": "at 32° to its shortest bond (to C)", "isotope": "17O", "quadrupole_coupling_size_MHz": 10.7, "highest_NQR_line_MHz": 2.89}, "O2": {"Vzz_1e21_V_per_m2": 17.1, "asymmetry": 0.95, "Vzz_axis": "at 31° to its shortest bond (to C)", "isotope": "17O", "quadrupole_coupling_size_MHz": 10.6, "highest_NQR_line_MHz": 2.83}, "S1": {"Vzz_1e21_V_per_m2": 19.3, "asymmetry": 0.95, "isotope": "33S", "quadrupole_coupling_size_MHz": 32.4, "highest_NQR_line_MHz": 18.5}, "S2": {"Vzz_1e21_V_per_m2": -20.5, "asymmetry": 0.9, "isotope": "33S", "quadrupole_coupling_size_MHz": 34.4, "highest_NQR_line_MHz": 19.4}, "S3": {"Vzz_1e21_V_per_m2": 19.2, "asymmetry": 0.94, "isotope": "33S", "quadrupole_coupling_size_MHz": 32.3, "highest_NQR_line_MHz": 18.3}, "S4": {"Vzz_1e21_V_per_m2": -20.0, "asymmetry": 0.92, "isotope": "33S", "quadrupole_coupling_size_MHz": 33.5, "highest_NQR_line_MHz": 19.0}, "F1": {"Vzz_1e21_V_per_m2": 19.2, "asymmetry": 0.02}, "F2": {"Vzz_1e21_V_per_m2": 19.2, "asymmetry": 0.03}, "F3": {"Vzz_1e21_V_per_m2": 19.1, "asymmetry": 0.04}}}, "structure": {"cell": {"a": 6.86, "b": 7.495, "c": 13.866, "alpha": 98.28, "beta": 91.87, "gamma": 114.51}, "sites": [["C", "2i", 0.0972, 0.1328, 0.7], ["C", "2i", 0.1763, 0.3099, 0.6505], ["C", "2i", 0.2407, 0.6579, 0.0833], ["C", "2i", 0.2521, 0.5039, 0.5054], ["C", "2i", 0.2621, 0.5624, 0.2317], ["C", "2i", 0.2672, 0.5038, 0.6925], ["C", "2i", 0.2694, 0.558, 0.4148], ["C", "2i", 0.3142, 0.5886, 0.7992], ["C", "2i", 0.3492, 0.7565, 0.2753], ["C", "2i", 0.4354, 0.847, 0.1253], ["H", "2i", 0.0749, 0.9584, 0.3212], ["H", "2i", 0.0931, 0.679, 0.0891], ["H", "2i", 0.1193, 0.1752, 0.7795], ["H", "2i", 0.1805, 0.0383, 0.6793], ["H", "2i", 0.2208, 0.6735, 0.8206], ["H", "2i", 0.2753, 0.4702, 0.8425], ["H", "2i", 0.2533, 0.6076, 0.0071], ["H", "2i", 0.4175, 0.175, 0.8783], ["H", "2i", 0.4461, 0.9673, 0.0875], ["H", "2i", 0.4849, 0.6895, 0.8175], ["P", "1a", 0, 0, 0], ["O", "2i", 0.2267, 0.4987, 0.1345], ["O", "2i", 0.4175, 0.9119, 0.2271], ["S", "2i", 0.1435, 0.2581, 0.5222], ["S", "2i", 0.1855, 0.3836, 0.3069], ["S", "2i", 0.3392, 0.6773, 0.613], ["S", "2i", 0.3788, 0.8076, 0.4023], ["F", "2i", 0.1492, 0.0703, 0.1032], ["F", "2i", 0.1472, 0.8945, 0.9538], ["F", "2i", 0.1548, 0.205, 0.964]], "relaxed_in": "r²SCAN+rVV10", "starting_structure": "a measured one from the Crystallography Open Database"}, "ground_state": {"method": "r²SCAN+rVV10", "program": "dft", "energy_above_hull_meV_per_atom": 220, "magnetic_order": "none"}, "notes_on_the_results": {"notes": ["By Löwdin's projections, O1's p orbital along the axis of Vzz holds 1.25 electrons, and the two across it 1.71 each on average; O2's p orbital along the axis of Vzz holds 1.25 electrons, and the two across it 1.72 each on average. These counts move charge from anions to cations, so they compare only between sites with like neighbours, and to about 0.03 electron. In our tests such counts followed large changes of a gradient, but not always those of about 10%.", "At C1, C2, C3, C4, C5, C6, C7, C8, C9, C10, H1, H2, H3, H4, H5, H6, H7, H8, H9, H10, P, S1, S2, S3, S4, F1, F2 and F3, a coarser mesh of k-points may change the gradient by up to a quarter, or by 0.04 × 10²¹ V/m² where it is small.", "Where the asymmetry is near 1, Vzz's sign and axis say little.", "The remaining notes are on the crystal's structure and ground state.", "The ground state's Fermi level lies about 2.0 eV above a gap of about 0.7 eV, with 7 electrons between them for every 59 atoms, and about 0.2 eV below a gap of about 1.1 eV, with 1 hole between them for every 59 atoms."]}, "run_times": {"this_property": ["r²SCAN+rVV10 single point with electric field gradients, 2 runs (59 atoms): 61 s (96 k-points) and 88 s (192 k-points) on 16 vCPUs (Intel Xeon).", "r²SCAN+rVV10 single point (59 atoms, 168 k-points): 2.3 min on 16 vCPUs (Intel Xeon).", "Together these used 77 vCPU-minutes."]}}